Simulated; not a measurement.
{"formula": "BaMnS3", "space_group": "C2/c", "property": "band gap and magnetic moments under pressure", "method": {"name": "r²SCAN, from cells of slightly less and more volume with the shape and atoms relaxed, at 0 K", "program": "dft", "known_error": "In our tests of r²SCAN on nine mostly stiff crystals without moments, the gap's dE/d ln V was on average 1.0 eV from the measured one and its dE/dP 7 meV per GPa, though a soft crystal's error per GPa can be many times that, and those tests say nothing of a magnet's slopes."}, "notes": ["The remaining notes are on the crystal's structure and ground state.", "r²SCAN can choose the wrong magnetic order, or give one to a crystal that really has none."], "caution": "Some of these results are doubtful; see the notes after them.", "values": {"gap_slope_with_pressure_meV_per_GPa": -47.1, "gap_slope_with_log_volume_eV": 2.18, "least_direct_gap_slope_with_log_volume_eV": 2.07, "log_moment_slope_with_log_volume": 0.37, "hydrostatic_bulk_modulus_GPa": 46.3}, "structure": {"cell": {"a": 6.718, "b": 11.58, "c": 5.799, "beta": 95.71}, "sites": [["Ba", "4e", 0, 0.3317, 0.25], ["Mn", "4a", 0, 0, 0], ["S", "4e", 0, 0.8402, 0.25], ["S", "8f", 0.2393, 0.0787, 0.2778]], "relaxed_in": "r²SCAN", "starting_structure": "a calculated one from the Open Quantum Materials Database"}, "ground_state": {"method": "r²SCAN", "program": "dft", "energy_above_hull_meV_per_atom": 0, "band_gap_eV": 0.49, "magnetic_order": "antiferromagnetic"}, "notes_on_the_results": {"notes": ["With 2% less and more volume (steps of 0.02 in ln V), and the shape and atoms relaxed, in the same magnetic order, the pressure changes by +0.97 and −0.89 GPa, which is a bulk modulus of 46.3 GPa. Each 1% of volume changes a by 0.37%, b by 0.33% and c by 0.35%, and the angles too.", "The r²SCAN gap changes by −45 meV when squeezed and by +42 meV when stretched, so dE/d ln V is 2.18 eV and dE/dP is −47.1 meV per GPa.", "The least direct gap changes by −43 meV when squeezed and by +40 meV when stretched, so its dE/d ln V is 2.07 eV and its dE/dP is −44.8 meV per GPa.", "The integral of the spin density's size, which is 0.73 μB per atom, changes by −0.74% when squeezed and by +0.73% when stretched, so d ln m/d ln V is 0.37.", "Its elastic constants didn't settle whether the structure is mechanically stable, and these results are for it with its symmetry kept.", "The remaining notes are on the crystal's structure and ground state.", "Without a U, the gap in r²SCAN of a compound with moments on an open d shell can be several times too narrow."]}, "run_times": {"this_property": ["r²SCAN relaxation in a fixed cell, 9 runs (20 atoms, 84 k-points, spin-polarised): from 15 s (1 step) to 48 s (3 steps) on 16 vCPUs (Intel Xeon), summing to 4.2 min.", "r²SCAN single point with band energies, 3 runs (20 atoms, 84 k-points, spin-polarised): from 25 s (bands at 29 k-points) to 40 s (bands at 31 k-points) on 16 vCPUs (Intel Xeon), summing to 91 s.", "Together these used 91 vCPU-minutes."]}}